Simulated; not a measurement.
{"formula": "Tl3MnSn2Te6", "space_group": "C2/m", "property": "band gap", "method": {"name": "HSE06, without phonons or spin–orbit coupling", "program": "dft", "known_error": "In our tests HSE06 left no gap in two magnets that are measured to have one of about 1 eV or more."}, "notes": ["The calculation keeps the crystal's symmetry, so it could miss a gap that needs orbitals or charges to order, or atoms to pair.", "The remaining notes are on the crystal's structure and ground state.", "r²SCAN+rVV10 can give a metal moments that are too large, or that the real one lacks, and can choose the wrong order."], "structure": {"cell": {"a": 7.495, "b": 12.936, "c": 8.036, "beta": 108.09}, "sites": [["Tl", "2a", 0, 0, 0], ["Tl", "4g", 0, 0.3233, 0], ["Mn", "2d", 0, 0.5, 0.5], ["Sn", "4h", 0, 0.1643, 0.5], ["Te", "4i", 0.2564, 0, 0.7199], ["Te", "8j", 0.2286, 0.3417, 0.7132]], "relaxed_in": "r²SCAN+rVV10", "starting_structure": "a calculated one from the Alexandria database"}, "values": {"band_gap_eV": 0.0}, "ground_state": {"method": "r²SCAN+rVV10", "program": "dft", "energy_above_hull_meV_per_atom": 28, "band_gap_eV": 0.0, "band_gap_with_spin_orbit_eV": 0.0, "magnetic_order": "ferromagnetic"}, "notes_on_the_results": {"notes": ["Neither spin has a gap at the Fermi level in HSE06."]}, "run_times": {"this_property": ["HSE06 single point with band energies (12 atoms, 45 k-points, bands at 14 k-points, spin-polarised): 98 s on 16 vCPUs (Intel Xeon).", "HSE06 single point with band energies (12 atoms, 45 k-points, bands at 14 k-points, spin-polarised): 89 s on 32 vCPUs (Intel Xeon).", "PBEsol+U single point, 2 runs (12 atoms, 8 k-points, spin-polarised): 13 to 15 s each on 4 vCPUs (Intel Xeon).", "PBEsol+U search for the lowest filling of the orbitals (12 atoms, 8 k-points, spin-polarised, light settings): 14 s on 4 vCPUs (Intel Xeon).", "Together these used 76 vCPU-minutes."]}}